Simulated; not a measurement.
{"formula": "Y4Ta2Si3C3", "space_group": "C2/c", "property": "Bader charges", "method": {"name": "r²SCAN, with Bader's analysis of the density", "program": "our DFT code", "known_error": "In our tests on over 100 crystals, our DFT code's and VASP's mean charges of an element differed by 0.01 e in the median, and by about 0.3 e at most, in perchlorates, where our DFT code's match a calculation with all the electrons."}, "notes": ["A Bader charge is not an oxidation state: in a salt it's usually smaller, and in an alloy it also counts how the atoms share the space.", "Our own script averages the atoms' charges, and gives any maximum of the density on a bond between two like atoms of a non-metal or metalloid to those atoms.", "Electrons between the atoms, as in an electride, count as an atom's unless the density has a maximum there.", "The values leave out spin–orbit coupling."], "structure": {"cell": {"a": 10.295, "b": 5.988, "c": 14.087, "beta": 104.82}, "sites": [["Y", "8f", 0.1193, 0.0737, 0.1052], ["Y", "8f", 0.2083, 0.0896, 0.3949], ["Ta", "8f", 0.0624, 0.4112, 0.9234], ["Si", "4e", 0, 0.8225, 0.25], ["Si", "8f", 0.1192, 0.4679, 0.2479], ["C", "4c", 0.25, 0.25, 0], ["C", "8f", 0.0747, 0.2764, 0.5003]], "relaxed_in": "r²SCAN", "starting_structure": "a calculated one from the Open Quantum Materials Database"}, "values": {"mean_charges_e": {"Y": 1.68, "Ta": 1.52, "Si": -1.17, "C": -2.08}, "mean_basin_volumes_Å3": {"Y": 15.0, "Ta": 14.2, "Si": 24.9, "C": 15.7}}, "ground_state": {"method": "r²SCAN", "program": "our DFT code", "energy_above_hull_meV_per_atom": 95, "magnetic_order": "none"}, "run_times": {"this_property": ["Our DFT code, r²SCAN single point with Bader charges (24 atoms, 243 k-points): 30 s on 16 vCPUs (Intel Xeon)."]}}